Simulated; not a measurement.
{"formula": "Hf3Pt4Bi4", "space_group": "I-42m", "property": "band gap", "method": {"name": "HSE06, without phonons or spin–orbit coupling, but for the values that name the coupling", "program": "dft", "known_error": "In our tests on nine compounds of Pd, Pt or Ir without moments, none an oxide, fluoride or chloride, HSE06 missed the measured gap by 0.3 eV on average, either way."}, "notes": ["The change that spin–orbit coupling makes to the gap is from HSE06 made self-consistent with it.", "Coordinates of k are in the reciprocal axes of the conventional cell.", "The remaining notes are on the crystal's structure and ground state.", "The ground state's two gaps alone don't show whether spin–orbit coupling has inverted the bands."], "caution": "Some of these results are doubtful; see the notes after them.", "structure": {"cell": {"a": 6.516, "c": 12.643}, "sites": [["Hf", "2a", 0, 0, 0], ["Hf", "4d", 0, 0.5, 0.25], ["Pt", "8i", 0.2277, 0.2277, 0.1327], ["Bi", "4c", 0, 0.5, 0], ["Bi", "4e", 0, 0, 0.2757]], "relaxed_in": "r²SCAN", "starting_structure": "a calculated one from the Open Quantum Materials Database"}, "values": {"band_gap_eV": 0.51, "gap_type": "indirect", "valence_top_at": "zone-boundary point k = (0.5, 0.5, 0)", "conduction_bottom_at": "zone-boundary point k = (0, 0, 1)", "least_direct_gap_eV": 0.74, "least_direct_gap_at": "Γ", "band_gap_with_spin_orbit_eV": 0.47, "least_direct_gap_with_spin_orbit_eV": 0.61}, "ground_state": {"method": "r²SCAN", "program": "dft", "energy_above_hull_meV_per_atom": 57, "band_gap_eV": 0.35, "band_gap_with_spin_orbit_eV": 0.31, "magnetic_order": "none"}, "notes_on_the_results": {"notes": ["In so narrow a gap the coupling may have inverted the bands, which this calculation doesn't check."]}, "run_times": {"this_property": ["HSE06 single point with band energies, 2 runs (11 atoms): 39 s (32 k-points, bands at 2 k-points) and 2.2 min (75 k-points, bands at 4 k-points) on 16 vCPUs (Intel Xeon).", "HSE06+SOC single point with band energies (11 atoms, 75 k-points, bands at 4 k-points): 11 min on 32 vCPUs (Intel Xeon).", "Together these used 6.6 vCPU-hours."]}}